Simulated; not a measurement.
{"formula": "Ag2CdSiSe3S", "space_group": "Cm", "property": "surface energy and band edges", "of": {"face": "(0 0 1)", "terminations": ["half a plane of Ag, with 2 Se at 1.67 Å beneath it as cut", "half a plane of Ag, with Se at 1.43 Å beneath it as cut"]}, "method": {"name": "r²SCAN+rVV10 on a slab, with HSE06 for the band edges that are marked so", "program": "dft", "known_error": "In our tests on ten faces, ionisation energies were on average 0.4 eV off in HSE06 and 0.8 in r²SCAN, and up to 1.1 and 1.7 too low (MgO), and seven faces' affinities 0.3 and 0.4 eV off on average, and up to 0.9 and 1.2; the surface energy is untested."}, "notes": ["The cut leaves half of one plane on each side, and a face that ends in a whole plane can have very different values.", "The cut breaks 9.1 Ag–Se (2.62 to 2.65 Å) and 3.0 Ag–S (2.49 Å) bonds per nm², for the two new faces together.", "The slab's two sides differ, so its energy and stress are their means, and any pair of numbers is in the order of the terminations.", "The slab is bare and stoichiometric. A learned potential (PET-OMat) chose its cut and starting positions, from which r²SCAN+rVV10 relaxed it, with its middle held. A reconstruction may have been missed.", "The remaining notes are on the crystal's structure and ground state.", "r²SCAN+rVV10 puts Cu's and Ag's filled d levels too high, so such a compound's gap is typically 0.6 to 1.1 eV too narrow, and can close."], "caution": "Some of these results are doubtful; see the notes after them.", "values": {"mean_surface_energy_J_per_m2": 0.39, "ionisation_energy_eV": [4.99, 5.18], "electron_affinity_eV": [4.1, 4.29], "ionisation_energy_hse06_eV": [5.3, 5.53], "electron_affinity_hse06_eV": [3.78, 4.01], "mean_tensile_surface_stress_averaged_over_directions_N_per_m": 0.0, "outer_atoms_move_out_from_slab_middle_A": [{"Ag": -1.27}, {"Ag": -1.18}]}, "structure": {"cell": {"a": 8.05, "b": 8.149, "c": 7.134, "beta": 123.69}, "sites": [["Ag", "4b", 0, 0.2303, 0], ["Cd", "2a", 0.5122, 0, 0.4839], ["Si", "2a", 1.0114, 0, 0.4836], ["Se", "2a", 0.6703, 0, 0.2408], ["Se", "4b", 0.1157, 0.2221, 0.7178], ["S", "2a", 0.1257, 0, 0.2758]], "relaxed_in": "r²SCAN+rVV10", "starting_structure": "a calculated one from the Open Quantum Materials Database", "slab": {"atoms": 32, "thickness_A": 23.7, "surface_cell": {"a": 5.73, "b": 5.73, "gamma": 90.7}}}, "ground_state": {"method": "r²SCAN+rVV10", "program": "dft", "energy_above_hull_meV_per_atom": 43, "magnetic_order": "none"}, "notes_on_the_results": {"notes": ["Relaxing moves Ag atoms by up to 1.3 Å, so the values are of a face that has rearranged, and may no longer end as it was cut."]}, "run_times": {"this_property": ["The learned potential PET-OMat, first guess at the structure, which DFT may not use (8 atoms): 9 s on 4 vCPUs (Intel Xeon).", "The learned potential PET-OMat, screening and relaxations of candidate slabs, 3 runs (at most 128 atoms): from 47 s (1 face) to 2.9 min (13 faces) on 16 vCPUs, summing to 4.9 min.", "r²SCAN+rVV10 single point, 11 runs: from 21 s (24 atoms, 9 k-points, cell with vacuum) to 4.4 min (64 atoms, 40 k-points, cell with vacuum) on 16 vCPUs (AMD EPYC), summing to 15 min.", "r²SCAN+rVV10 single point, 2 runs (8 atoms): 22 s (150 k-points) and 28 s (144 k-points) on 4 vCPUs (AMD EPYC).", "r²SCAN+rVV10 relaxation in a fixed cell, 5 runs (cell with vacuum): from 45 s (24 atoms, 16 k-points, 5 steps) to 3.9 min (64 atoms, 12 k-points, 8 steps) on 16 vCPUs (AMD EPYC), summing to 9.3 min.", "r²SCAN+rVV10 single point with band energies, 2 runs (cell with vacuum): 2.1 min (32 atoms, 25 k-points, bands at 38 k-points) and 3.1 min (64 atoms, 12 k-points, bands at 17 k-points) on 16 vCPUs (AMD EPYC).", "r²SCAN+rVV10 single point with band energies, 2 runs (8 atoms, bands at 1 k-point): 15 s (75 k-points) and 17 s (100 k-points) on 4 vCPUs (AMD EPYC).", "HSE06 single point with band energies (8 atoms, 75 k-points, bands at 2 k-points): 45 s on 16 vCPUs (AMD EPYC).", "HSE06 single point (24 atoms, 9 k-points, cell with vacuum): 14 min on 16 vCPUs (AMD EPYC).", "Together these used 13 vCPU-hours.", "These runs were for 3 cuts of its faces together."]}}